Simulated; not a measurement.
{"fragment": "H", "formula": "H", "covered_by": "O*, 13 in the cell, or 13.4 a nm²", "face": "CsCl-type RuSi(110)", "about": "Part of a network of reactions for the thermal atomic layer deposition of RuSi on itself. The slab was cut from the crystal at rev-vdW-DF2's lattice (a = 2.931 Å), and is 6.3 Å thick, with its lowest 50% of atoms held and Ru and Si outermost. In rev-vdW-DF2 it had the lowest surface energy of 8 endings of 5 low-index faces that aren't polar, each in its smallest cell, at chemical potentials midway between those of the film's equilibria with its two neighbouring solids. In rev-vdW-DF2's tests of this slab with Cl, CO and an adatom, a finer k-mesh than the energies' moved an energy of adsorption by up to 0.03 eV (1.5%), a wider cell (where the site was the same) by 0.02 eV (1.1%), and more held layers by 0.04 eV (2.2%), where the percentages are of those energies' mean size. The film is taken to be this form of the crystal, though it may grow in another, or be amorphous.", "method": "Plane-wave PAW DFT in our DFT code. rev-vdW-DF2 made the structures and vibrations, from starts that learned potentials proposed, and r²SCAN+rVV10, optB88-vdW and RPBE are single points on those structures. optB88-vdW is close kin to rev-vdW-DF2, so their agreement shows little. RPBE has no dispersion, so it binds large fragments too weakly, to the slab and to each other. A star marks what is adsorbed. Energies are electronic, with no zero-point energy unless they say so. PET-MAD ran with D3 dispersion. The slab is Ru32Si32, with its lowest 32 atoms held, in a cell of 0.97 nm² by 22.5 Å, with a dipole correction. Its k-mesh is 2×2 shifted for structures and 3×3 for energies, which are extrapolated from a Gaussian smearing of 0.2 eV. Each energy had a search for lower electronic states. rev-vdW-DF2's also tested for a magnet, and the other methods have spin only where it found one. In a bond or a structure the slab's atoms are marked (s) and the layer's (l), and z is from the slab's highest atom under the layer alone. Atoms count as bonded within 1.22 times the sum of their covalent radii plus 0.1 Å, and hollows of different stacking aren't told apart. Wavenumbers are with the slab held still, so by the reduced mass the stretch of a bond to one of its atoms is too low, by up to about half where that atom is much the lighter. The layer is held still too, so the stretch of a heavy atom's bond to one of its light atoms can be several times too low. The layer's copies are spectators, and whatever the equation names is added to them. Every structure has that same count, which stay whole on the slab but are arranged anew, and its energy is taken against the layer alone, as its own search arranged it, which needn't be the lowest way. What is added can squeeze the spectators into the rest of a small cell, which can cost more than on a wide face at this coverage. Only a metal atom that is added, bare or in a complex, may bond to spectators, and not if one of its ligands is their like. Any other bond to one counts as another species, and so as another step. Whether such a layer would form, or last at a process's temperature, isn't tested here.", "the_layer_alone_in_rev-vdW-DF2": {"copies_by_their_bonds": {"O to 2 Ru and 1 Si": 5, "O to 2 Si": 5, "O to 1 Ru and 2 Si": 2, "O to 1 Ru and 1 Si": 1}, "copies_under_a_slab_atom": 1, "it_rebuilds_the_face": "It moves atoms of the slab by up to about 1.5 Å."}, "known_errors": ["Against 9 binding energies of H, O and small molecules on Ru, Rh and Ir, derived from measurements, the mean absolute error was 0.33 eV (29% of the mean size) in rev-vdW-DF2, 0.49 (43%) in r²SCAN+rVV10, 0.33 (29%) in optB88-vdW and 0.29 (25%) in RPBE. In rev-vdW-DF2, all of them were too strong. RPBE's error is mostly that of NH₃ and two alkanes, which it binds too weakly or not at all. In rev-vdW-DF2, 7 differences between them of over 0.2 eV (0.61 on average) were 25% off, and 100% had the right sign. So rev-vdW-DF2 missed our pass mark (0.2 eV and 25%, with differences under 50% off and 85% right in sign). Trends between faces are barely tested. No measured case had a halogen, a precursor or a large ligand, or was on Mo or a compound.", "That check is of clean faces. Among spectators only two values were checked, water's binding among O on Ru and CO's barrier to burning among O on Rh (with 0.44 of a layer, against the measured 0.5), and the mean absolute error was 0.18 eV (20% of the mean size) in rev-vdW-DF2, 0.33 (37%) in r²SCAN+rVV10, 0.18 (21%) in optB88-vdW and 0.27 (30%) in RPBE. These are too few for a pass.", "A lower arrangement may exist. A fragment that is no step's reactant has seldom had such a start.", "Of 161 random states and tops on covered faces, a search twice as long from another seed found one lower by over 0.1 eV for 29 (18%), by 1.12 eV at most, and only a higher one for 25. It found one for 1 of the 2 that had none.", "In 14 random cases with no spin in the narrower cells, VASP's r²SCAN+rVV10 gave the saddles' heights over their two ends within 0.008 eV of this program's on average (1.0% of their mean size), and 0.04 eV at worst."], "search": "The learned potential PET-MAD relaxed 128 starts, and then 64 changes to the lowest. Some were set aside, as it bonded to a spectator (11 starts); two spectators came within bonding distance (5 starts); one of the slab's atoms left its site (2 starts). Another learned potential relaxed the lowest again. DFT relaxed 5 of the proposed structures.", "reaction": "0.5 H2(g) → H*", "its_energy_eV": {"covered": {"rev-vdW-DF2": -0.41, "r²SCAN+rVV10": -0.52, "optB88-vdW": -0.34, "RPBE": -0.21, "range": "0.31 eV, 84% of their mean size (0.18 eV without RPBE)", "signs": "agree"}, "clean": {"rev-vdW-DF2": -0.22, "r²SCAN+rVV10": -0.28, "optB88-vdW": -0.19, "RPBE": -0.09}}, "rise_from_the_clean_face_eV": {"rev-vdW-DF2": -0.19, "r²SCAN+rVV10": -0.25, "optB88-vdW": -0.15, "RPBE": -0.12, "range": "0.13 eV, 73% of their mean size (0.10 eV without RPBE)", "signs": "agree"}, "in_rev-vdW-DF2": {"bonded": "H to 2 Ru", "bonded_on_the_clean_face": "H to 1 Ru", "bonds_to_the_slab_Å": {"H1–Ru(s)": [1.7, 1.81]}, "bader_charge_e": -0.17, "work_function_eV": {"the_layer_alone": 5.73, "with_it": 5.66}, "wavenumbers_cm-1": "659 1198 1463", "to_the_nearest_spectators_Å": ["H1–O(l) 2.42", "H1–O(l) 2.51", "H1–O(l) 2.58"], "structure_Å": "H1 0.00 0.00 -1.78; Ru(s) 0.39 -0.08 -3.55; Ru(s) -1.51 0.70 -1.43; O(l) -0.10 1.98 -0.40; O(l) 0.37 -2.08 -0.42; O(l) 2.10 0.32 -0.33"}, "notes_on_the_results": {"doubts": ["H*, with the layer, moves an atom of the slab by about 2.01 Å, so it doesn't simply lie on the face as that was cut.", "In rev-vdW-DF2 1 of 5 starts of H* didn't stay as they were. The lowest of those moved an atom of the surface by 2.4 Å, 0.47 eV above the given state."]}, "run_times": ["a search for a fragment's layers with the learned potential PET-MAD (84 atoms): 2,364 s on 16 vCPUs (AMD EPYC).", "anneals by molecular dynamics, and relaxations with a learned potential, and not DFT (77 atoms): 100 s on one shared H100.", "relaxations with a learned potential, and not DFT, 2 runs (77 to 78 atoms): 2 s each on one shared H100.", "rev-vdW-DF2 relaxation of a slab in our DFT code, 10 runs (77 to 78 atoms): 53 to 277 s each on 16 vCPUs (AMD EPYC, Intel Xeon).", "rev-vdW-DF2 single point on a slab in our DFT code, with a search for lower electronic states, 5 runs (77 to 78 atoms): 14 to 274 s each on 16 vCPUs (AMD EPYC, Intel Xeon).", "a search for a fragment's poses with the learned potential PET-MAD (65 atoms): 61 s on 16 vCPUs (AMD EPYC).", "a search for a fragment's poses among spectators with the learned potential PET-MAD (78 atoms): 459 s on 16 vCPUs (AMD EPYC).", "r²SCAN+rVV10 single point on a slab in our DFT code, with a search for lower electronic states, 3 runs (77 to 78 atoms): 136 to 533 s each on 16 vCPUs (AMD EPYC, Intel Xeon).", "optB88-vdW single point on a slab in our DFT code, with a search for lower electronic states, 3 runs (77 to 78 atoms): 30 to 42 s each on 16 vCPUs (AMD EPYC).", "RPBE single point on a slab in our DFT code, with a search for lower electronic states, 3 runs (77 to 78 atoms): 27 to 54 s each on 16 vCPUs (AMD EPYC, Intel Xeon).", "rev-vdW-DF2 force constants of an adsorbate by finite differences in our DFT code (78 atoms): 56 s on 16 vCPUs (AMD EPYC)."]}